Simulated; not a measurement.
{"material": "amorphous Al₇₁Hf₂₉ oxynitride with 6% N", "family": "amorphous high-κ oxides", "design": {"base": "Al", "second": "Hf", "second_percent": 29, "third": null, "third_percent": 0, "fourth": null, "fourth_percent": 0, "nitrogen": 6}, "nominal_atomic_percent": {"Al": 27.34, "Hf": 11.17, "N": 3.69, "O": 57.81}, "method": "One cell of this glass, which learned potentials quenched from the melt and DFT then relaxed. One cell's values scatter about the glass's. Springs kept the hot anions from pairing. So fast a quench leaves more disorder than a real glass has, and the composition may really crystallise or unmix. VASP then calculated the cells in r²SCAN+rVV10 at one k-point, without spin. A cell counts as relaxed if no force is over 0.15 eV/Å. A learned potential proposes how the ions follow a strain or a field, and directions in which it slides are pinned. That can leave one cell's modulus a fifth too high. The moduli are Voigt's averages, an upper bound. Neighbours are counted within 1.32 times the cation's usual distance to its three nearest anions, and their means are over the cations. The mean bond length averages each kind of bond's median. The formation energy is from the elements' crystals and molecules, whose runs had their own cutoff and k-meshes, with no correction. The electrons' responses are plain r²SCAN's. The spectrum is of independent electrons on a finer mesh, with the empty bands raised by HSE06's shift. Tauc's line is fitted where α is 30,000 to 200,000 per cm, and no gap is given where it ends well below the cells' lowest transitions. The index is at 633 nm, from ε∞ in a finite field, with that spectrum's dispersion.", "check_against_measurements": {"summary": "Against measurements on dense films and bulk glasses of oxides and oxynitrides, this method's mean error, and its root-mean-square error in a change, were: density 1% low and 5% (45 cases); Young's modulus 18% low and 21% (29 cases); index 1% high and 3% (34 cases); dielectric constant κ 3% low and 37% (76 cases); Tauc gap 13% low and 23% (31 cases, and 1 with no value). Over amorphous materials of all sorts, they were 1% high and 2% for 50 bond lengths, and 1% high and 13% for 53 coordination numbers. No formation energy or thermal conductivity was compared.", "properties": {"density": {"bar": "met", "least_change_taken_as_resolved": "12%"}, "Young's modulus": {"bar": "missed, with an error in a change of 21% (23% among films), against a bar of 11% and 64% for predicting no change", "least_change_taken_as_resolved": "26%"}, "refractive index": {"bar": "missed, with an error in a change of 4.1% among films, against a bar of 3.5% and 19% for predicting no change", "least_change_taken_as_resolved": "7%"}, "dielectric constant κ": {"bar": "missed, with an error in a change of 37% (45% among films), against a bar of 15% and 90% for predicting no change", "least_change_taken_as_resolved": "57%"}, "Tauc gap": {"bar": "missed, with an error in a change of 23%, against a bar of 9% and 39% for predicting no change", "least_change_taken_as_resolved": "26%"}, "mean bond length": {"bar": "missed, with an error in a change of 2.7% among films, against a bar of 2% and 22% for predicting no change", "least_change_taken_as_resolved": "4%"}, "mean coordination number": {"bar": "missed, with an error in a change of 13% (15% among films), against a bar of 10% and 69% for predicting no change", "least_change_taken_as_resolved": "17%"}}}, "atoms_in_the_cell": {"Al": 27, "Hf": 11, "N": 3, "O": 58}, "density_g_per_cm3": 5.469, "youngs_modulus_gpa": 154.079, "mean_coordination": 5.079, "mean_bond_length_angstrom": 1.919, "formation_energy_ev_per_atom": -3.277, "static_dielectric_constant": 12.03, "refractive_index": 1.852, "tauc_gap_ev": 5.264, "bulk_modulus_gpa": 128.226, "shear_modulus_gpa": 59.273, "electronic_dielectric_constant": 3.353, "hse06_gap_between_levels_at_gamma_ev": 4.387, "failures": [], "structure_from_the_learned_potential": {"cubic_cell_side_angstrom": 10.375, "positions_angstrom": {"Al": [[8.023, 9.1, 7.417], [0.206, 7.748, 2.946], [6.617, 7.324, 9.25], [9.125, 8.036, 0.101], [4.094, 9.504, 9.516], [8.715, 9.637, 4.702], [1.241, 10.065, 9.831], [5.067, 3.177, 9.971], [2.516, 0.522, 7.308], [7.302, 4.745, 7.321], [7.425, 1.29, 3.285], [10.092, 3.493, 0.675], [2.86, 4.298, 0.432], [0.814, 3.274, 5.917], [1.526, 2.91, 3.148], [9.093, 4.556, 3.443], [1.831, 5.674, 2.933], [3.328, 1.23, 1.474], [5.714, 9.732, 1.682], [6.862, 7.054, 5.329], [3.062, 4.681, 7.685], [4.354, 6.659, 2.286], [9.776, 0.775, 7.483], [1.965, 7.063, 0.086], [7.528, 5.112, 0.113], [3.705, 2.564, 5.13], [8.405, 2.661, 5.556]], "Hf": [[7.3, 7.054, 2.523], [7.687, 1.155, 10.337], [6.187, 3.881, 2.618], [6.122, 1.364, 7.274], [2.057, 10.345, 4.383], [5.429, 9.612, 4.893], [10.351, 0.404, 1.943], [9.676, 6.46, 5.658], [4.539, 5.429, 5.093], [2.378, 7.669, 7.51], [0.173, 5.313, 8.688]], "N": [[7.193, 2.991, 6.876], [2.402, 8.682, 9.493], [5.735, 5.788, 3.161]], "O": [[9.036, 5.281, 7.321], [9.363, 9.795, 6.463], [8.04, 5.012, 1.981], [8.718, 0.068, 2.978], [6.99, 2.058, 1.683], [5.185, 8.232, 9.123], [6.784, 5.587, 8.805], [5.933, 0.273, 3.165], [6.475, 9.769, 6.808], [5.184, 7.636, 5.327], [2.305, 4.175, 2.15], [0.604, 1.419, 3.593], [7.801, 0.93, 5.037], [9.923, 8.282, 4.553], [4.342, 10.323, 0.758], [9.02, 4.35, 9.924], [1.404, 6.999, 1.793], [1.088, 9.357, 2.876], [3.941, 0.457, 8.315], [5.439, 8.049, 2.007], [0.987, 0.577, 8.302], [10.077, 9.593, 0.172], [0.618, 6.987, 7.08], [9.529, 1.81, 0.569], [1.354, 4.154, 7.353], [3.794, 4.057, 9.171], [9.939, 2.116, 6.429], [3.689, 9.48, 3.961], [6.064, 1.922, 9.302], [4.83, 1.16, 5.68], [2.982, 1.586, 3.202], [3.929, 2.75, 0.867], [7.129, 9.83, 0.655], [1.149, 4.055, 10.194], [8.11, 8.279, 8.961], [9.689, 4.125, 5.122], [1.755, 0.819, 0.762], [6.056, 4.246, 0.564], [2.305, 9.39, 6.355], [0.309, 6.032, 3.778], [2.187, 6.056, 8.915], [3.25, 6.354, 3.684], [4.002, 3.798, 6.418], [10.271, 3.624, 2.423], [8.084, 7.555, 6.47], [8.258, 0.629, 8.405], [3.414, 6.191, 6.71], [1.997, 3.691, 4.649], [6.331, 5.506, 6.05], [8.15, 6.124, 4.242], [3.485, 6.06, 0.815], [7.24, 8.568, 4.201], [9.142, 7.837, 1.921], [0.043, 6.922, 9.923], [4.778, 3.521, 4.027], [2.253, 1.59, 5.923], [7.755, 3.137, 3.835], [7.383, 6.886, 0.443]]}}, "structure_relaxed_by_dft": {"cubic_cell_side_angstrom": 10.36, "positions_angstrom": {"Al": [[8.009, 9.095, 7.411], [0.207, 7.734, 2.935], [6.602, 7.318, 9.237], [9.11, 8.022, 0.096], [4.088, 9.501, 9.5], [8.697, 9.616, 4.703], [1.241, 10.065, 9.816], [5.067, 3.167, 9.956], [2.517, 0.536, 7.29], [7.29, 4.749, 7.319], [7.403, 1.296, 3.297], [10.078, 3.487, 0.673], [2.864, 4.292, 0.43], [0.823, 3.257, 5.908], [1.52, 2.903, 3.137], [9.091, 4.57, 3.442], [1.821, 5.65, 2.927], [3.33, 1.226, 1.49], [5.708, 9.72, 1.678], [6.849, 7.04, 5.323], [3.06, 4.667, 7.675], [4.34, 6.658, 2.296], [9.767, 0.774, 7.467], [1.96, 7.053, 0.083], [7.521, 5.112, 0.116], [3.685, 2.547, 5.099], [8.387, 2.675, 5.555]], "Hf": [[7.291, 7.052, 2.523], [7.675, 1.157, 10.316], [6.178, 3.873, 2.61], [6.116, 1.36, 7.247], [2.042, 10.311, 4.376], [5.414, 9.591, 4.884], [10.322, 0.386, 1.937], [9.668, 6.452, 5.657], [4.529, 5.407, 5.085], [2.405, 7.657, 7.505], [0.177, 5.303, 8.672]], "N": [[7.183, 2.995, 6.888], [2.397, 8.675, 9.482], [5.724, 5.783, 3.16]], "O": [[9.018, 5.283, 7.317], [9.351, 9.783, 6.444], [8.031, 5.017, 1.983], [8.703, 0.081, 3.005], [6.986, 2.05, 1.68], [5.174, 8.232, 9.085], [6.768, 5.585, 8.799], [5.92, 0.274, 3.16], [6.455, 9.741, 6.794], [5.17, 7.62, 5.322], [2.308, 4.157, 2.141], [0.604, 1.414, 3.573], [7.75, 0.937, 5.059], [9.925, 8.277, 4.542], [4.333, 10.308, 0.759], [9.004, 4.34, 9.906], [1.396, 6.983, 1.786], [1.092, 9.335, 2.856], [3.941, 0.469, 8.298], [5.432, 8.039, 2.006], [0.988, 0.586, 8.285], [10.061, 9.58, 0.161], [0.643, 6.974, 7.058], [9.517, 1.808, 0.567], [1.354, 4.147, 7.343], [3.79, 4.036, 9.158], [9.918, 2.109, 6.407], [3.673, 9.448, 3.936], [6.059, 1.911, 9.285], [4.794, 1.144, 5.671], [2.985, 1.579, 3.219], [3.944, 2.741, 0.879], [7.13, 9.815, 0.66], [1.153, 4.052, 10.18], [8.101, 8.265, 8.946], [9.676, 4.126, 5.122], [1.752, 0.827, 0.776], [6.055, 4.238, 0.559], [2.315, 9.378, 6.348], [0.288, 6.015, 3.756], [2.198, 6.048, 8.901], [3.229, 6.341, 3.685], [3.987, 3.772, 6.403], [10.261, 3.63, 2.42], [8.074, 7.554, 6.455], [8.246, 0.607, 8.384], [3.425, 6.17, 6.704], [1.991, 3.698, 4.632], [6.325, 5.49, 6.034], [8.14, 6.119, 4.239], [3.482, 6.049, 0.819], [7.226, 8.546, 4.189], [9.131, 7.849, 1.915], [0.049, 6.91, 9.907], [4.778, 3.503, 4.017], [2.218, 1.598, 5.908], [7.748, 3.134, 3.835], [7.378, 6.885, 0.443]]}}, "run_times": ["melt and quench on the learned potential PET-MAD-S 1.6 (with VASP's single points, to correct its pressure), 6 runs (96 to 104 atoms): 6,558 to 10,088 s each on 4 vCPUs (AMD EPYC).", "r²SCAN+rVV10 relaxation in VASP, 6 runs (96 to 104 atoms): 279 to 640 s each on 16 vCPUs (AMD EPYC, Intel Xeon).", "r²SCAN response to a field in VASP, 4 runs (96 to 101 atoms): 527 to 1,428 s each on 16 vCPUs (AMD EPYC, Intel Xeon).", "r²SCAN+rVV10 force constants in VASP, 4 runs (96 to 101 atoms): 457 to 992 s each on 16 vCPUs (AMD EPYC, Intel Xeon).", "r²SCAN+rVV10 elastic constants in VASP, 6 runs (96 to 104 atoms): 709 to 1,191 s each on 16 vCPUs (AMD EPYC).", "HSE06 levels in VASP, 4 runs (96 to 101 atoms): 115 to 229 s each on 16 vCPUs (AMD EPYC, Intel Xeon).", "r²SCAN optical spectrum in VASP, 4 runs (96 to 101 atoms): 406 to 603 s each on 16 vCPUs (AMD EPYC, Intel Xeon)."]}